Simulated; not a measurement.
{"material": "WB₂ on InGaP₂(110)", "family": "metallic compounds on III–V and II–VI semiconductors", "design": {"semiconductor": "InGaP2", "face": "(110)", "contact": "WB2"}, "name": "WB₂ on InGaP₂(110)", "semiconductor": "InGaP2", "semiconductor_face": "(110)", "contact": "WB2", "contact_structure": "relaxed from COD 1510852", "contact_space_group": "P6_3/mmc", "spin": "none, so any magnetic order is left out", "terminating_element": null, "segregated_element": null, "method": "Periodic cells of alternating semiconductor and contact, each with two interfaces and its own orientation of the contact, which takes the strain. The learned potential PET-MAD chose each cell's endings and arrangement. Our DFT code then relaxed all but the semiconductor's middle in r²SCAN (PAW, 480 eV). A barrier joins r²SCAN's Fermi level to the bulk's HSE06 band edges through the electrostatic potential in that middle, with spin–orbit coupling in the valence edge. It and the interface energy are means of the cell's two interfaces. The interface energy is against the bulk semiconductor and the strained contact, whose strain energy is the learned potential's, at the chemical potentials given, which are in the middle of any range that is left free, and against the pure element for any added atoms. That with no reservoir has each cell at the potentials that favour it least, of those that the two crystals allow with the difference between the two mixed elements held as given. A relaxation has settled once its forces are under 0.12 eV/Å and the next step promises under 0.03 eV, or once they are under 0.35 eV/Å and two steps have gained under 0.03 eV.", "check_against_measurements": {"summary": "This method failed its comparison with measurements on such contacts. Against 47 published barriers of cleanly laid contacts on III–V crystals, nearly all pure metals and two on an antimony-covered face, it was 0.30 eV off (root mean square), and 0.19 eV too low on average. The difference between two contacts on one crystal was 0.22 eV off, which is worse than the 0.17 eV of predicting none, though the difference between two semiconductors under one metal did beat that. These compounds, the ordered alloys and interface energies are unchecked. So these values are this method's, and aren't known to be a real contact's.", "properties": {}}, "notes": ["with one cell, the barrier is that of the arrangement found, and another search could give a different one", "every interface is clean and at 0 K; the search lets the outer 3 to 4 Å of each crystal mix, which for a reactive metal can take up most or all of the contact, as that may be only 11 Å thick", "the search is short and can miss the lowest arrangement, and the barriers have no image lowering or band bending", "the k-mesh is shifted to leave out the zone's centre, so states at a band's very edge aren't sampled; a negative barrier means that the Fermi level lies in the band, and its size is rough", "VASP supplied the band edges' small steps from the k-mesh to the true extrema, and the spin–orbit shift", "the two mixed elements' chemical potentials differ as the energies of formation of InP and GaP do, or as nearly as the contact allows", "InGaP₂ is an ordered crystal, which stands for the alloy with equal parts"], "electron_barrier_eV": 0.53, "hole_barrier_eV": 1.21, "hse06_band_gap_eV": 1.73, "interface_energy_J_per_m2": 1.58, "interface_energy_with_no_reservoir_J_per_m2": 1.65, "values_are": "means over the cells", "cells_without_a_result": 0, "barrier_standard_error_eV": 0.3, "barrier_standard_error_is": "from the difference between a cell's two interfaces", "chemical_potentials_against_the_elements_eV": {"In": -0.35, "Ga": -0.64, "P": -0.35, "W": -0.5, "B": -0.25}, "cells": [{"contact_face": "(0001)", "contact_strains_percent": [2.3, -5.1], "area_angstrom2": 91.5, "formula": "B168Ga24In29P54W85", "electron_barrier_eV": 0.53, "hole_barrier_eV": 1.21, "interface_energy_J_per_m2": 1.58, "rough_electron_barriers_at_the_semiconductors_upper_and_lower_faces_from_the_field_in_its_middle_eV": [0.23, 0.83], "k_mesh": [6, 2, 1], "largest_force_eV_per_angstrom": 0.078, "relaxation_settled": true, "thickest_mixed_layer_angstrom": 0.0, "contact_atoms": 253, "contact_atoms_over_3.6_angstrom_from_the_semiconductors": 198, "structure_from_the_learned_potential": {"lattice_angstrom": [[0.0, 5.714, 0.0], [-16.008, 0.0, 0.0], [1.789, 1.735, 51.977]], "species": ["W", "W", "W", "W", "W", "W", "W", "W", "W", "W", "W", "W", "B", "B", "B", "B", "B", "B", "B", "B", "B", "B", "B", "B", "B", "B", "B", "B", "B", "B", "B", "B", "B", "B", "B", "B", "W", "W", "W", "W", "W", "W", "W", "In", "In", "P", "In", "P", "P", "P", "In", "P", "P", "P", "Ga", "P", "Ga", "P", "Ga", "Ga", "In", "In", "In", "In", "P", "P", "P", "P", "Ga", "P", "Ga", "P", "Ga", "P", "Ga", "P", "P", "In", "P", "In", "P", "In", "P", "In", "Ga", "P", "Ga", "P", "Ga", "P", "Ga", "P", "P", "In", "P", "In", "P", "In", "P", "In", "Ga", "P", "Ga", "P", "Ga", "P", "Ga", "P", "P", "In", "P", "In", "P", "In", "P", "In", "Ga", "P", "Ga", "P", "Ga", "P", "Ga", "P", "P", "P", "P", "P", "In", "In", "In", "In", "Ga", "Ga", "P", "Ga", "Ga", "P", "P", "P", "P", "In", "P", "P", "P", "P", "In", "In", "In", "In", "W", "W", "W", "W", "W", "W", "B", "B", "B", "B", "B", "B", "B", "B", "B", "B", "B", "B", "B", "B", "B", "B", "B", "B", "B", "B", "B", "B", "B", "B", "W", "W", "W", "W", "W", "W", "W", "W", "W", "W", "W", "W", "B", "B", "B", "B", "B", "B", "B", "B", "B", "B", "B", "B", "B", "B", "B", "B", "B", "B", "B", "B", "B", "B", "B", "B", "W", "W", "W", "W", "W", "W", "W", "W", "W", "W", "W", "W", "B", "B", "B", "B", "B", "B", "B", "B", "B", "B", "B", "B", "B", "B", "B", "B", "B", "B", "B", "B", "B", "B", "B", "B", "W", "W", "W", "W", "W", "W", "W", "W", "W", "W", "W", "W", "B", "B", "B", "B", "B", "B", "B", "B", "B", "B", "B", "B", "B", "B", "B", "B", "B", "B", "B", "B", "B", "B", "B", "B", "W", "W", "W", "W", "W", "W", "W", "W", "W", "W", "W", "W", "B", "B", "B", "B", "B", "B", "B", "B", "B", "B", "B", "B", "B", "B", "B", "B", "B", "B", "B", "B", "B", "B", "B", "B", "W", "W", "W", "W", "W", "W", "W", "W", "W", "W", "W", "W", "B", "B", "B", "B", "B", "B", "B", "B", "B", "B", "B", "B", "B", "B", "B", "B", "B", "B", "B", "B", "B", "B", "B", "B"], "cartesian_positions_angstrom": [[-4.473, 1.495, -17.074], [-4.476, 4.358, -17.072], [-12.497, 5.799, -17.031], [-12.488, 2.939, -17.031], [-7.156, 2.94, -17.032], [-1.799, 2.93, -17.028], [-7.147, 5.792, -17.029], [-9.804, 4.37, -17.02], [-15.142, 1.504, -17.008], [-1.786, 5.781, -17.022], [-15.137, 4.361, -17.002], [-9.821, 1.519, -17.009], [-11.588, 4.374, -15.504], [-3.576, 5.78, -15.516], [-3.575, 2.922, -15.502], [-5.394, 2.927, -15.482], [-5.387, 5.784, -15.455], [-11.6, 1.521, -15.43], [-6.297, 1.536, -15.42], [-13.413, 1.514, -15.391], [-8.935, 5.833, -15.389], [-2.65, 1.534, -15.39], [0.005, 2.938, -15.373], [-6.302, 4.326, -15.381], [-8.956, 2.925, -15.37], [-0.908, 1.522, -15.37], [-10.671, 5.832, -15.366], [-8.038, 4.325, -15.367], [-0.91, 4.335, -15.36], [-2.65, 4.318, -15.361], [-10.678, 2.929, -15.347], [-8.026, 1.558, -15.358], [-14.301, 5.793, -15.336], [-13.397, 4.366, -15.332], [-0.008, 5.78, -15.319], [-14.301, 2.94, -15.313], [-4.453, 1.509, -13.96], [-4.458, 4.309, -13.962], [-7.185, 5.794, -13.945], [-12.433, 5.808, -13.892], [-1.868, 5.776, -13.878], [-12.42, 2.939, -13.853], [-9.841, 4.414, -13.828], [-15.962, 2.186, -13.034], [-9.814, 1.606, -12.759], [-13.67, 1.485, -12.325], [-6.435, 2.474, -12.202], [-3.771, 5.679, -12.177], [-0.627, 4.548, -12.116], [-11.617, 4.43, -12.082], [-2.694, 2.813, -12.033], [-8.023, 4.495, -12.048], [-13.914, 1.045, -10.179], [-9.999, 1.276, -10.096], [-0.153, 5.642, -10.069], [-6.106, 1.346, -9.919], [-11.849, 5.529, -9.939], [-2.009, 1.49, -9.885], [-8.056, 5.658, -9.925], [-4.016, 0.253, -9.796], [-13.997, 2.77, -8.14], [-9.99, 2.786, -8.055], [-6.036, 2.9, -7.965], [-1.967, 2.971, -7.904], [-15.946, 4.434, -8.027], [-4.018, 4.432, -7.998], [-11.996, 4.31, -7.96], [-8.046, 4.386, -7.955], [-12.006, 0.0, -6.003], [-14.007, 1.308, -6.003], [-8.004, 0.0, -6.003], [-10.005, 1.308, -6.003], [-4.002, 0.0, -6.003], [-6.003, 1.308, -6.003], [0.0, 0.0, -6.003], [-2.001, 1.308, -6.003], [-12.006, 4.406, -4.002], [-14.007, 2.857, -4.002], [-8.004, 4.406, -4.002], [-10.005, 2.857, -4.002], [-4.002, 4.406, -4.002], [-6.003, 2.857, -4.002], [0.0, 4.406, -4.002], [-2.001, 2.857, -4.002], [-12.006, 0.0, -2.001], [-14.007, 1.308, -2.001], [-8.004, 0.0, -2.001], [-10.005, 1.308, -2.001], [-4.002, 0.0, -2.001], [-6.003, 1.308, -2.001], [0.0, 0.0, -2.001], [-2.001, 1.308, -2.001], [-12.006, 4.406, 0.0], [-14.007, 2.857, 0.0], [-8.004, 4.406, 0.0], [-10.005, 2.857, 0.0], [-4.002, 4.406, 0.0], [-6.003, 2.857, 0.0], [0.0, 4.406, 0.0], [-2.001, 2.857, 0.0], [-12.006, 0.0, 2.001], [-14.007, 1.308, 2.001], [-8.004, 0.0, 2.001], [-10.005, 1.308, 2.001], [-4.002, 0.0, 2.001], [-6.003, 1.308, 2.001], [0.0, 0.0, 2.001], [-2.001, 1.308, 2.001], [-12.006, 4.406, 4.002], [-14.007, 2.857, 4.002], [-8.004, 4.406, 4.002], [-10.005, 2.857, 4.002], [-4.002, 4.406, 4.002], [-6.003, 2.857, 4.002], [0.0, 4.406, 4.002], [-2.001, 2.857, 4.002], [-12.006, 0.0, 6.003], [-14.007, 1.308, 6.003], [-8.004, 0.0, 6.003], [-10.005, 1.308, 6.003], [-4.002, 0.0, 6.003], [-6.003, 1.308, 6.003], [0.0, 0.0, 6.003], [-2.001, 1.308, 6.003], [-12.061, 4.384, 7.947], [-7.974, 4.384, 7.969], [-0.02, 4.388, 7.983], [-3.987, 4.372, 7.996], [-10.034, 2.913, 7.927], [-14.038, 2.847, 8.023], [-1.998, 2.825, 8.029], [-5.973, 2.807, 8.104], [-8.073, 5.778, 9.859], [-12.023, 5.54, 9.978], [-10.13, 1.297, 9.84], [-0.067, 5.684, 9.929], [-3.858, 5.636, 9.964], [-14.027, 1.213, 10.034], [-1.97, 1.356, 10.102], [-5.908, 1.167, 10.2], [-8.798, 4.53, 11.697], [-10.644, 2.74, 11.838], [-0.058, 4.698, 12.105], [-3.596, 4.65, 12.122], [-14.08, 1.779, 12.156], [-5.868, 1.557, 12.396], [-12.741, 4.733, 12.539], [-1.9, 1.83, 12.698], [-7.013, 3.736, 13.118], [-9.771, 0.372, 13.467], [-15.06, 3.251, 13.817], [-1.778, 4.666, 13.817], [-15.063, 0.376, 13.878], [-4.404, 3.195, 13.898], [-4.433, 0.367, 13.922], [-12.367, 1.801, 13.924], [-0.866, 3.212, 15.333], [-0.874, 0.406, 15.339], [-6.251, 0.361, 15.359], [-11.485, 3.288, 15.365], [-6.237, 3.226, 15.393], [-13.24, 3.273, 15.39], [-7.971, 3.241, 15.397], [-7.972, 0.379, 15.402], [-8.861, 1.808, 15.412], [-14.182, 4.661, 15.397], [-2.606, 3.2, 15.394], [-2.611, 0.385, 15.395], [-13.25, 0.351, 15.405], [-8.865, 4.669, 15.424], [-15.948, 1.813, 15.406], [-11.502, 0.359, 15.428], [-3.531, 1.79, 15.43], [-10.572, 4.68, 15.447], [-10.594, 1.835, 15.449], [-5.322, 4.654, 15.444], [-5.353, 1.79, 15.468], [-14.152, 1.818, 15.468], [-3.525, 4.644, 15.489], [-15.978, 4.663, 15.487], [-1.74, 1.804, 17.01], [-1.752, 4.661, 17.03], [-12.41, 1.824, 17.046], [-12.413, 4.671, 17.047], [-7.097, 1.807, 17.058], [-15.08, 0.386, 17.049], [-7.083, 4.663, 17.064], [-15.079, 3.239, 17.05], [-4.43, 0.37, 17.063], [-9.745, 3.252, 17.077], [-4.418, 3.226, 17.068], [-9.748, 0.39, 17.093], [-13.346, 3.24, 18.619], [-13.346, 0.387, 18.618], [-16.012, 4.668, 18.616], [-2.671, 3.232, 18.609], [-16.01, 1.808, 18.612], [-2.673, 0.376, 18.609], [-5.341, 4.658, 18.627], [-8.011, 3.237, 18.635], [-5.346, 1.801, 18.632], [-8.01, 0.378, 18.639], [-10.687, 4.668, 18.642], [-10.689, 1.819, 18.641], [-15.091, 3.237, 19.275], [-15.089, 0.381, 19.277], [-1.747, 4.662, 19.264], [-4.414, 3.23, 19.288], [-1.748, 1.804, 19.254], [-4.416, 0.374, 19.289], [-7.081, 4.662, 19.282], [-9.761, 3.24, 19.292], [-7.085, 1.807, 19.282], [-9.762, 0.384, 19.294], [-12.43, 4.669, 19.277], [-12.426, 1.813, 19.287], [-13.351, 3.24, 20.848], [-13.35, 0.384, 20.848], [-16.015, 4.667, 20.84], [-2.668, 3.235, 20.838], [-16.016, 1.81, 20.838], [-2.669, 0.379, 20.837], [-5.336, 4.663, 20.855], [-8.009, 3.238, 20.857], [-5.338, 1.806, 20.853], [-8.008, 0.381, 20.858], [-10.686, 4.668, 20.861], [-10.686, 1.813, 20.861], [-14.241, 4.668, 22.474], [-14.24, 1.811, 22.473], [-0.896, 0.381, 22.47], [-3.56, 4.665, 22.469], [-0.896, 3.238, 22.47], [-3.561, 1.808, 22.469], [-6.232, 0.38, 22.476], [-8.903, 4.667, 22.478], [-6.232, 3.237, 22.476], [-8.902, 1.81, 22.478], [-11.574, 0.383, 22.48], [-11.574, 3.24, 22.48], [-15.145, 3.239, 22.472], [-15.145, 0.383, 22.472], [-1.8, 4.666, 22.47], [-4.466, 3.237, 22.476], [-1.8, 1.809, 22.47], [-4.466, 0.38, 22.476], [-7.138, 4.666, 22.48], [-9.809, 3.239, 22.481], [-7.138, 1.809, 22.48], [-9.809, 0.382, 22.481], [-12.479, 4.668, 22.478], [-12.479, 1.812, 22.478], [-13.351, 3.24, 24.104], [-13.351, 0.383, 24.104], [-16.018, 4.668, 24.101], [-2.677, 3.238, 24.099], [-16.018, 1.811, 24.101], [-2.677, 0.382, 24.099], [-5.346, 4.667, 24.102], [-8.015, 3.239, 24.104], [-5.346, 1.81, 24.102], [-8.015, 0.382, 24.104], [-10.683, 4.668, 24.106], [-10.683, 1.812, 24.106], [-15.095, 3.237, 25.672], [-15.095, 0.38, 25.672], [-1.755, 4.665, 25.669], [-4.423, 3.237, 25.67], [-1.755, 1.808, 25.669], [-4.423, 0.38, 25.67], [-7.091, 4.666, 25.672], [-9.76, 3.238, 25.674], [-7.091, 1.809, 25.673], [-9.76, 0.381, 25.674], [-12.427, 4.666, 25.674], [-12.427, 1.809, 25.674], [-13.35, 3.237, 26.325], [-13.35, 0.38, 26.325], [-16.018, 4.665, 26.322], [-2.679, 3.236, 26.321], [-16.018, 1.808, 26.322], [-2.679, 0.379, 26.321], [-5.347, 4.665, 26.322], [-8.015, 3.237, 26.325], [-5.347, 1.808, 26.322], [-8.015, 0.381, 26.325], [-10.683, 4.666, 26.327], [-10.683, 1.809, 26.327], [-15.095, 3.238, 27.894], [-15.095, 0.381, 27.894], [-1.754, 4.666, 27.89], [-4.424, 3.238, 27.891], [-1.754, 1.809, 27.89], [-4.425, 0.382, 27.891], [-7.093, 4.668, 27.895], [-9.761, 3.24, 27.896], [-7.093, 1.811, 27.895], [-9.761, 0.383, 27.897], [-12.428, 4.667, 27.897], [-12.428, 1.81, 27.897], [-14.201, 4.666, 29.526], [-14.202, 1.81, 29.526], [-0.859, 0.38, 29.517], [-3.533, 4.666, 29.516], [-0.859, 3.238, 29.516], [-3.533, 1.81, 29.517], [-6.205, 0.383, 29.524], [-8.871, 4.669, 29.525], [-6.205, 3.24, 29.523], [-8.871, 1.812, 29.526], [-11.538, 0.382, 29.529], [-11.538, 3.24, 29.529], [-13.298, 3.238, 29.528], [-13.298, 0.382, 29.528], [-15.962, 4.666, 29.522], [-2.627, 3.238, 29.512], [-15.962, 1.809, 29.522], [-2.627, 0.381, 29.512], [-5.3, 4.668, 29.518], [-7.966, 3.24, 29.525], [-5.299, 1.811, 29.517], [-7.966, 0.384, 29.525], [-10.634, 4.668, 29.526], [-10.634, 1.812, 29.526], [-15.094, 3.238, 31.155], [-15.093, 0.382, 31.156], [-1.756, 4.667, 31.133], [-4.432, 3.24, 31.14], [-1.755, 1.81, 31.134], [-4.431, 0.384, 31.139], [-7.101, 4.671, 31.154], [-9.765, 3.243, 31.154], [-7.099, 1.815, 31.155], [-9.765, 0.386, 31.154], [-12.43, 4.669, 31.16], [-12.43, 1.812, 31.159], [-13.352, 3.238, 32.737], [-13.35, 0.383, 32.74], [-16.021, 4.665, 32.721], [-2.683, 3.234, 32.693], [-16.021, 1.807, 32.712], [-2.683, 0.381, 32.69], [-5.354, 4.669, 32.714], [-8.026, 3.243, 32.73], [-5.355, 1.812, 32.709], [-8.027, 0.389, 32.722], [-10.688, 4.672, 32.716], [-10.689, 1.813, 32.716], [-15.097, 3.229, 33.377], [-15.091, 0.383, 33.377], [-1.758, 4.664, 33.353], [-4.433, 3.232, 33.364], [-1.752, 1.803, 33.353], [-4.429, 0.387, 33.362], [-7.108, 4.675, 33.372], [-9.774, 3.242, 33.379], [-7.098, 1.814, 33.38], [-9.769, 0.387, 33.38], [-12.428, 4.668, 33.387], [-12.426, 1.809, 33.381]]}, "structure_relaxed_in_r2scan": {"lattice_angstrom": [[0.0, 5.714, 0.0], [-16.008, 0.0, 0.0], [1.845, 1.714, 52.051]], "species": ["W", "W", "W", "W", "W", "W", "W", "W", "W", "W", "W", "W", "B", "B", "B", "B", "B", "B", "B", "B", "B", "B", "B", "B", "B", "B", "B", "B", "B", "B", "B", "B", "B", "B", "B", "B", "W", "W", "W", "W", "W", "W", "W", "In", "In", "P", "In", "P", "P", "P", "In", "P", "P", "P", "Ga", "P", "Ga", "P", "Ga", "Ga", "In", "In", "In", "In", "P", "P", "P", "P", "Ga", "P", "Ga", "P", "Ga", "P", "Ga", "P", "P", "In", "P", "In", "P", "In", "P", "In", "Ga", "P", "Ga", "P", "Ga", "P", "Ga", "P", "P", "In", "P", "In", "P", "In", "P", "In", "Ga", "P", "Ga", "P", "Ga", "P", "Ga", "P", "P", "In", "P", "In", "P", "In", "P", "In", "Ga", "P", "Ga", "P", "Ga", "P", "Ga", "P", "P", "P", "P", "P", "In", "In", "In", "In", "Ga", "Ga", "P", "Ga", "Ga", "P", "P", "P", "P", "In", "P", "P", "P", "P", "In", "In", "In", "In", "W", "W", "W", "W", "W", "W", "B", "B", "B", "B", "B", "B", "B", "B", "B", "B", "B", "B", "B", "B", "B", "B", "B", "B", "B", "B", "B", "B", "B", "B", "W", "W", "W", "W", "W", "W", "W", "W", "W", "W", "W", "W", "B", "B", "B", "B", "B", "B", "B", "B", "B", "B", "B", "B", "B", "B", "B", "B", "B", "B", "B", "B", "B", "B", "B", "B", "W", "W", "W", "W", "W", "W", "W", "W", "W", "W", "W", "W", "B", "B", "B", "B", "B", "B", "B", "B", "B", "B", "B", "B", "B", "B", "B", "B", "B", "B", "B", "B", "B", "B", "B", "B", "W", "W", "W", "W", "W", "W", "W", "W", "W", "W", "W", "W", "B", "B", "B", "B", "B", "B", "B", "B", "B", "B", "B", "B", "B", "B", "B", "B", "B", "B", "B", "B", "B", "B", "B", "B", "W", "W", "W", "W", "W", "W", "W", "W", "W", "W", "W", "W", "B", "B", "B", "B", "B", "B", "B", "B", "B", "B", "B", "B", "B", "B", "B", "B", "B", "B", "B", "B", "B", "B", "B", "B", "W", "W", "W", "W", "W", "W", "W", "W", "W", "W", "W", "W", "B", "B", "B", "B", "B", "B", "B", "B", "B", "B", "B", "B", "B", "B", "B", "B", "B", "B", "B", "B", "B", "B", "B", "B"], "cartesian_positions_angstrom": [[-4.518, 1.522, -17.094], [-4.52, 4.388, -17.088], [-12.545, 5.83, -17.054], [-12.533, 2.977, -17.062], [-7.18, 2.98, -17.028], [-1.85, 2.963, -17.01], [-7.177, 5.82, -17.046], [-9.822, 4.386, -17.055], [-15.148, 1.535, -17.018], [-1.826, 5.816, -17.046], [-15.146, 4.401, -16.997], [-9.848, 1.546, -16.986], [-11.664, 4.405, -15.512], [-3.649, 5.807, -15.521], [-3.639, 2.948, -15.495], [-5.426, 2.952, -15.472], [-5.426, 5.81, -15.447], [-11.645, 1.557, -15.43], [-6.331, 1.565, -15.401], [-13.451, 1.554, -15.404], [-8.973, 5.842, -15.402], [-2.699, 1.563, -15.389], [-0.049, 2.969, -15.433], [-6.35, 4.351, -15.364], [-9.003, 2.971, -15.39], [-0.957, 1.549, -15.38], [-10.726, 5.86, -15.379], [-8.081, 4.352, -15.346], [-0.966, 4.382, -15.378], [-2.7, 4.343, -15.349], [-10.733, 2.966, -15.351], [-8.071, 1.589, -15.358], [-14.339, 5.835, -15.349], [-13.451, 4.4, -15.293], [-0.058, 5.814, -15.356], [-14.337, 2.972, -15.326], [-4.482, 1.535, -13.926], [-4.488, 4.335, -13.95], [-7.256, 5.844, -13.951], [-12.458, 5.855, -13.907], [-1.936, 5.825, -13.898], [-12.449, 2.958, -13.859], [-9.912, 4.439, -13.843], [-16.003, 2.223, -13.032], [-9.509, 1.702, -12.675], [-13.697, 1.522, -12.312], [-6.47, 2.427, -12.164], [-3.773, 5.712, -12.164], [-0.672, 4.545, -12.108], [-11.667, 4.474, -12.09], [-2.721, 2.85, -12.002], [-8.041, 4.47, -12.043], [-13.945, 1.073, -10.162], [-10.004, 1.276, -10.119], [-0.169, 5.651, -10.082], [-6.117, 1.317, -9.893], [-11.882, 5.551, -9.941], [-2.021, 1.489, -9.886], [-8.069, 5.632, -9.927], [-4.012, 0.247, -9.796], [-14.006, 2.779, -8.14], [-9.99, 2.78, -8.074], [-6.035, 2.89, -7.97], [-1.963, 2.97, -7.912], [-15.951, 4.443, -8.02], [-4.02, 4.42, -7.99], [-11.995, 4.313, -7.951], [-8.047, 4.372, -7.938], [-12.006, 0.0, -6.003], [-14.007, 1.308, -6.003], [-8.004, 0.0, -6.003], [-10.005, 1.308, -6.003], [-4.002, 0.0, -6.003], [-6.003, 1.308, -6.003], [0.0, 0.0, -6.003], [-2.001, 1.308, -6.003], [-12.006, 4.406, -4.002], [-14.007, 2.857, -4.002], [-8.004, 4.406, -4.002], [-10.005, 2.857, -4.002], [-4.002, 4.406, -4.002], [-6.003, 2.857, -4.002], [0.0, 4.406, -4.002], [-2.001, 2.857, -4.002], [-12.006, 0.0, -2.001], [-14.007, 1.308, -2.001], [-8.004, 0.0, -2.001], [-10.005, 1.308, -2.001], [-4.002, 0.0, -2.001], [-6.003, 1.308, -2.001], [0.0, 0.0, -2.001], [-2.001, 1.308, -2.001], [-12.006, 4.406, 0.0], [-14.007, 2.857, 0.0], [-8.004, 4.406, 0.0], [-10.005, 2.857, 0.0], [-4.002, 4.406, 0.0], [-6.003, 2.857, 0.0], [0.0, 4.406, 0.0], [-2.001, 2.857, 0.0], [-12.006, 0.0, 2.001], [-14.007, 1.308, 2.001], [-8.004, 0.0, 2.001], [-10.005, 1.308, 2.001], [-4.002, 0.0, 2.001], [-6.003, 1.308, 2.001], [0.0, 0.0, 2.001], [-2.001, 1.308, 2.001], [-12.006, 4.406, 4.002], [-14.007, 2.857, 4.002], [-8.004, 4.406, 4.002], [-10.005, 2.857, 4.002], [-4.002, 4.406, 4.002], [-6.003, 2.857, 4.002], [0.0, 4.406, 4.002], [-2.001, 2.857, 4.002], [-12.006, 0.0, 6.003], [-14.007, 1.308, 6.003], [-8.004, 0.0, 6.003], [-10.005, 1.308, 6.003], [-4.002, 0.0, 6.003], [-6.003, 1.308, 6.003], [0.0, 0.0, 6.003], [-2.001, 1.308, 6.003], [-12.049, 4.397, 7.95], [-7.984, 4.383, 7.963], [-0.019, 4.385, 7.974], [-3.992, 4.362, 7.977], [-10.042, 2.898, 7.95], [-14.025, 2.859, 8.017], [-1.998, 2.825, 8.032], [-5.983, 2.809, 8.1], [-8.058, 5.768, 9.871], [-12.042, 5.53, 10.013], [-10.123, 1.279, 9.858], [-0.054, 5.68, 9.933], [-3.874, 5.625, 9.953], [-14.039, 1.242, 10.026], [-1.977, 1.337, 10.085], [-5.916, 1.191, 10.182], [-8.772, 4.52, 11.702], [-10.647, 2.765, 11.828], [-0.044, 4.729, 12.137], [-3.62, 4.666, 12.131], [-14.073, 1.792, 12.153], [-5.817, 1.567, 12.372], [-12.7, 4.733, 12.575], [-2.096, 1.864, 12.623], [-7.263, 3.385, 13.217], [-9.75, 0.374, 13.452], [-15.033, 3.268, 13.821], [-1.789, 4.681, 13.832], [-15.043, 0.394, 13.893], [-4.414, 3.211, 13.902], [-4.41, 0.392, 13.952], [-12.365, 1.822, 13.915], [-0.851, 3.239, 15.355], [-0.853, 0.412, 15.353], [-6.242, 0.382, 15.376], [-11.472, 3.288, 15.376], [-6.225, 3.241, 15.422], [-13.247, 3.277, 15.411], [-7.971, 3.257, 15.441], [-7.972, 0.391, 15.424], [-8.858, 1.818, 15.485], [-14.184, 4.677, 15.43], [-2.61, 3.234, 15.41], [-2.602, 0.4, 15.409], [-13.253, 0.371, 15.428], [-8.862, 4.691, 15.46], [-15.924, 1.83, 15.41], [-11.494, 0.385, 15.448], [-3.534, 1.81, 15.438], [-10.578, 4.691, 15.494], [-10.593, 1.841, 15.485], [-5.313, 4.674, 15.451], [-5.333, 1.812, 15.499], [-14.15, 1.83, 15.493], [-3.545, 4.665, 15.499], [-15.955, 4.678, 15.492], [-1.726, 1.821, 16.982], [-1.774, 4.669, 17.079], [-12.432, 1.833, 17.091], [-12.386, 4.68, 17.041], [-7.108, 1.818, 17.069], [-15.077, 0.408, 17.086], [-7.09, 4.679, 17.062], [-15.075, 3.244, 17.087], [-4.404, 0.378, 17.09], [-9.752, 3.267, 17.08], [-4.383, 3.253, 17.103], [-9.755, 0.389, 17.111], [-13.349, 3.254, 18.653], [-13.346, 0.395, 18.65], [-16.012, 4.679, 18.654], [-2.672, 3.245, 18.636], [-16.006, 1.821, 18.646], [-2.676, 0.391, 18.639], [-5.338, 4.672, 18.651], [-8.006, 3.247, 18.652], [-5.344, 1.82, 18.666], [-8.007, 0.391, 18.652], [-10.677, 4.679, 18.668], [-10.688, 1.828, 18.663], [-15.086, 3.252, 19.288], [-15.083, 0.393, 19.288], [-1.746, 4.676, 19.281], [-4.409, 3.243, 19.296], [-1.735, 1.818, 19.251], [-4.411, 0.395, 19.291], [-7.079, 4.676, 19.268], [-9.75, 3.253, 19.283], [-7.085, 1.821, 19.265], [-9.75, 0.392, 19.296], [-12.417, 4.68, 19.276], [-12.416, 1.824, 19.288], [-13.342, 3.25, 20.876], [-13.342, 0.393, 20.875], [-16.024, 4.68, 20.875], [-2.674, 3.248, 20.861], [-16.001, 1.822, 20.861], [-2.67, 0.39, 20.861], [-5.337, 4.677, 20.876], [-8.004, 3.249, 20.878], [-5.348, 1.821, 20.875], [-8.006, 0.388, 20.883], [-10.678, 4.677, 20.871], [-10.679, 1.824, 20.883], [-14.246, 4.678, 22.501], [-14.246, 1.821, 22.501], [-0.904, 0.392, 22.501], [-3.571, 4.677, 22.503], [-0.904, 3.249, 22.499], [-3.574, 1.821, 22.496], [-6.24, 0.392, 22.508], [-8.905, 4.678, 22.504], [-6.24, 3.25, 22.512], [-8.906, 1.822, 22.5], [-11.573, 0.393, 22.512], [-11.576, 3.25, 22.516], [-15.152, 3.25, 22.5], [-15.152, 0.392, 22.5], [-1.811, 4.676, 22.494], [-4.476, 3.249, 22.505], [-1.809, 1.822, 22.486], [-4.476, 0.392, 22.504], [-7.145, 4.677, 22.5], [-9.813, 3.25, 22.499], [-7.145, 1.82, 22.504], [-9.812, 0.392, 22.5], [-12.48, 4.679, 22.503], [-12.483, 1.821, 22.503], [-13.349, 3.249, 24.148], [-13.349, 0.393, 24.151], [-16.012, 4.678, 24.152], [-2.67, 3.247, 24.135], [-16.02, 1.822, 24.141], [-2.666, 0.395, 24.136], [-5.348, 4.677, 24.148], [-8.008, 3.252, 24.152], [-5.335, 1.822, 24.151], [-8.01, 0.392, 24.148], [-10.674, 4.678, 24.143], [-10.673, 1.82, 24.154], [-15.078, 3.249, 25.72], [-15.077, 0.392, 25.72], [-1.738, 4.677, 25.721], [-4.407, 3.25, 25.724], [-1.737, 1.821, 25.72], [-4.407, 0.393, 25.725], [-7.074, 4.678, 25.723], [-9.74, 3.248, 25.727], [-7.072, 1.82, 25.726], [-9.741, 0.394, 25.725], [-12.41, 4.678, 25.724], [-12.41, 1.82, 25.721], [-13.349, 3.25, 26.358], [-13.348, 0.393, 26.356], [-16.016, 4.678, 26.361], [-2.676, 3.248, 26.354], [-16.016, 1.822, 26.358], [-2.674, 0.393, 26.352], [-5.342, 4.678, 26.354], [-8.012, 3.25, 26.365], [-5.343, 1.822, 26.357], [-8.012, 0.393, 26.366], [-10.682, 4.677, 26.365], [-10.68, 1.82, 26.364], [-15.083, 3.25, 27.934], [-15.081, 0.394, 27.938], [-1.741, 4.678, 27.932], [-4.41, 3.249, 27.934], [-1.729, 1.821, 27.928], [-4.415, 0.395, 27.935], [-7.072, 4.676, 27.944], [-9.749, 3.25, 27.937], [-7.08, 1.82, 27.939], [-9.743, 0.392, 27.935], [-12.409, 4.677, 27.938], [-12.415, 1.82, 27.945], [-14.18, 4.678, 29.589], [-14.178, 1.821, 29.58], [-0.835, 0.392, 29.57], [-3.507, 4.678, 29.57], [-0.836, 3.25, 29.57], [-3.508, 1.821, 29.567], [-6.177, 0.393, 29.579], [-8.848, 4.677, 29.581], [-6.179, 3.249, 29.585], [-8.847, 1.82, 29.584], [-11.516, 0.393, 29.583], [-11.515, 3.25, 29.577], [-13.274, 3.25, 29.59], [-13.274, 0.392, 29.589], [-15.94, 4.677, 29.58], [-2.602, 3.25, 29.567], [-15.94, 1.821, 29.585], [-2.602, 0.392, 29.568], [-5.272, 4.678, 29.579], [-7.943, 3.249, 29.588], [-5.269, 1.822, 29.582], [-7.941, 0.391, 29.589], [-10.608, 4.678, 29.588], [-10.61, 1.82, 29.587], [-15.074, 3.251, 31.212], [-15.079, 0.392, 31.212], [-1.728, 4.674, 31.198], [-4.406, 3.253, 31.205], [-1.735, 1.819, 31.192], [-4.405, 0.392, 31.203], [-7.076, 4.675, 31.219], [-9.746, 3.249, 31.212], [-7.08, 1.821, 31.214], [-9.745, 0.393, 31.204], [-12.406, 4.679, 31.219], [-12.409, 1.821, 31.224], [-13.341, 3.251, 32.822], [-13.336, 0.394, 32.828], [-16.006, 4.679, 32.813], [-2.667, 3.246, 32.77], [-16.004, 1.819, 32.811], [-2.668, 0.392, 32.772], [-5.336, 4.678, 32.798], [-8.011, 3.248, 32.821], [-5.341, 1.824, 32.798], [-8.002, 0.394, 32.804], [-10.672, 4.682, 32.802], [-10.673, 1.825, 32.802], [-15.077, 3.245, 33.44], [-15.073, 0.396, 33.442], [-1.737, 4.677, 33.407], [-4.407, 3.24, 33.422], [-1.734, 1.815, 33.406], [-4.404, 0.4, 33.422], [-7.08, 4.683, 33.434], [-9.751, 3.25, 33.441], [-7.074, 1.821, 33.443], [-9.746, 0.399, 33.43], [-12.412, 4.685, 33.437], [-12.408, 1.82, 33.434]]}}], "notes_on_the_results": {"notes": ["the search could add or remove atoms at the chemical potentials given, as if from a reservoir, and the interface energy includes what that gained; had the two crystals been their only source, with pure elements left over or the alloy's proportions shifted, the same cells would give 1.65 J/m², or less if those elements reacted in turn"]}, "run_times": ["structure search with the learned potential PET-MAD, 3 runs (337 to 372 atoms): 1,284 to 1,983 s each on 16 vCPUs (Intel Xeon).", "r²SCAN relaxation in our DFT code (360 atoms): 845 s on 60 vCPUs (AMD EPYC).", "r²SCAN single point in our DFT code (360 atoms): 1,060 s on 60 vCPUs (AMD EPYC)."]}